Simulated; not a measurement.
{"formula": "Na2PbPuS4", "space_group": "P2/m", "property": "relaxed structure and formation energy", "method": {"name": "r²SCAN", "program": "dft", "known_error": "On compounds of Pa to Cm in our tests, with or without rVV10, it missed over 50 measured formation enthalpies by 0.07 to 0.08 eV per atom and 147 volumes by 2.2% on average."}, "notes": ["A learned potential took the relaxation's first steps, and DFT finished it. No distortion of lower symmetry was looked for, except any that an order of spins or orbitals brings, so the crystal may be unstable against one.", "The values with spin–orbit coupling rest on a further run, with no atom moved and the spins started along c. All the others leave it out. With Pa to Cm we haven't tested the coupling's effect on the formation energy against measurement, and it can differ much between functionals and between programs.", "The hull is built from a list of measured and predicted phases of these elements, in the same method. Most of those were relaxed by a learned potential and then loosely by DFT, which in a few left the potential's cell as it was.", "In our tests the cohesive energies of Th to Cm missed by up to 1 eV per atom.", "Without spin–orbit coupling, which lowers free atoms of Tl, Pb, Bi and Po, the cohesive energy is too high.", "The density takes Pu's mass number as 244.", "A label such as Na1 counts that element's sites, in the structure's order.", "The formation energy is relative to bcc Na, fcc Pb, distorted δ-Pu (not its usual form, antiferromagnetic in r²SCAN, unlike the real metal) and orthorhombic S₈.", "Our list of phases has no other structure of this formula, so none was compared.", "A partly filled 5f shell has several states in r²SCAN, and a calculation can end in one that is up to 0.1 eV per atom above the lowest, with another gap and another ranking of the magnetic orders.", "The moments on plutonium are the spins alone, without the orbital moment, which opposes the spin and is usually as large or larger. The real moments on plutonium, and their order, may be quite different, or they may vanish. With five 5f electrons plutonium's real moment is about 1 μB at most, and with six it is zero, so a larger spin here doesn't mean a larger real moment.", "Plutonium has no stable isotope, so this crystal is radioactive.", "r²SCAN can choose the wrong magnetic order, or give one to a crystal that really has none."], "structure": {"cell": {"a": 6.971, "b": 4.098, "c": 7.187, "beta": 109.56}, "sites": [["Na", "1a", 0, 0, 0], ["Na", "1f", 0, 0.5, 0.5], ["Pb", "1e", 0.5, 0.5, 0], ["Pu", "1g", 0.5, 0, 0.5], ["S", "2m", 0.266, 0, 0.7272], ["S", "2n", 0.2714, 0.5, 0.2752]], "relaxed_in": "r²SCAN", "before_relaxation": {"source": "a calculated one from the Alexandria database", "space_group": "P2/m", "cell": {"a": 7.018, "b": 4.087, "c": 7.209, "beta": 109.59}, "sites": [["Na", "1a", 0, 0, 0], ["Na", "1f", 0, 0.5, 0.5], ["Pb", "1e", 0.5, 0.5, 0], ["Pu", "1g", 0.5, 0, 0.5], ["S", "2m", 0.2675, 0, 0.7264], ["S", "2n", 0.2739, 0.5, 0.2761]]}}, "values": {"formation_energy_eV_per_atom": -1.418, "energy_above_hull_meV_per_atom": 20, "cohesive_energy_eV_per_atom": 3.92, "band_gap_eV": 0.28, "gap_is_direct": false, "least_direct_gap_eV": 0.47, "density_g_per_cm3": 5.37, "volume_Å3_per_atom": 24.18, "magnetic_order": "antiferromagnetic", "kind_of_order_is_decided_in_this_method": true, "net_moment_μB_per_formula_unit": 0.0, "formation_energy_with_spin_orbit_eV_per_atom": -1.393, "band_gap_with_spin_orbit_eV": 0.32, "dimensions_of_bonding": 3, "is_polar": false, "nearest_neighbours_Å": {"Pu–S": 2.67, "Na–S": 2.87, "Pb–S": 2.93}, "neighbours": {"Na1": "6 S (4 at 3.03 and 2 at 3.12 Å) [NaS₆ octahedron, angles 85 to 95°]", "Na2": "6 S (2 at 2.87 and 4 at 2.88 Å) [NaS₆ octahedron, angles 84 to 96°]", "Pb": "6 S at 2.93 Å [PbS₆ octahedron, angles 82 to 98°]", "Pu": "6 S (2 at 2.67 and 4 at 2.76 Å) [PuS₆ octahedron, angles 84 to 96°]", "S1": "1 Pu at 2.67 Å, 3 Na (2 at 2.88 and 1 at 3.12 Å) and 2 Pb at 2.93 Å", "S2": "2 Pu at 2.76 Å, 3 Na (1 at 2.87 and 2 at 3.03 Å) and 1 Pb at 2.93 Å"}, "lowest_mixture_of_other_formulas": [{"formula": "Na2PuS3", "space_group": "C2/m", "share_of_atoms": 0.75, "formation_energy_eV_per_atom": -1.695, "structure_is_by_analogy": true}, {"formula": "PbS", "space_group": "Fm-3m", "share_of_atoms": 0.25, "formation_energy_eV_per_atom": -0.666, "structure_is_from": "the Materials Project"}], "energy_above_that_mixture_meV_per_atom": 20}, "notes_on_the_results": {"notes": ["Through its 6 S, Na1 shares edges with 6 Na, 4 Pb and 2 Pu, and corners with 6 Pu. Through its 6 S, Na2 shares edges with 6 Na, 2 Pb and 4 Pu, and corners with 6 Pb. Through its 6 S, Pb shares edges with 6 Na, 2 Pb and 4 Pu, and corners with 6 Na. Through its 6 S, Pu shares edges with 6 Na, 4 Pb and 2 Pu, and corners with 6 Na.", "Its gap is called direct or indirect in the zone of the magnetic cell, which is twice as large as the crystal's primitive cell and folds its bands. r²SCAN puts the filled 5f levels of plutonium too high and the empty ones too low, so the real gap may be much wider than r²SCAN's.", "Spin–orbit coupling changes the gap by at most a third, and on average narrows the direct gaps by under a third of the least one, so the bands are taken not to be inverted by it."]}, "run_times": {"relaxation_and_ground_state": ["The learned potential PET-OMat, first guess at the structure, which DFT may not use (8 atoms): 10 s on 4 vCPUs (AMD EPYC).", "r²SCAN single point, 4 runs (8 atoms, spin-polarised): from 29 s (54 k-points) to 37 s (112 k-points, light settings) on 4 vCPUs (Intel Xeon), summing to 2.2 min.", "r²SCAN single point, 11 runs (spin-polarised): from 8 s (16 atoms, 48 k-points, light settings) to 32 s (8 atoms, 240 k-points) on 16 vCPUs, summing to 3.0 min.", "r²SCAN relaxation (8 atoms, 96 k-points, spin-polarised, 5 steps): 48 s on 16 vCPUs (Intel Xeon).", "r²SCAN single point with band energies, 3 runs (16 atoms, spin-polarised): from 27 s (36 k-points, bands at 10 k-points) to 89 s (120 k-points, bands at 37 k-points) on 16 vCPUs (Intel Xeon), summing to 3.0 min.", "r²SCAN+SOC single point with band energies, 2 runs (16 atoms, 36 k-points): 2.8 min (bands at 10 k-points) and 14 min (with a search for the band edges over many further k-points) on 16 vCPUs (Intel Xeon).", "Together these used 6.5 vCPU-hours."]}}